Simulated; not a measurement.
{"formula": "ThPtGa", "space_group": "P-62m", "property": "electron–phonon coupling and superconductivity", "method": {"name": "Harmonic phonons and their coupling to the electrons by linear response in r²SCAN, without spin–orbit coupling, and then the isotropic Eliashberg equations, with an assumed μ* of 0.13, the conventional value (arXiv:cond-mat/9604124), which we take at the phonons' root mean square energy", "program": "dft", "known_error": "In our tests on 39 superconductors it gave 0.3 to 5.5 times the measured transition temperature, and typically 1.3 times, on 20 its λ was typically 1.5 times the value inferred from experiment, and a few metals that hardly superconduct, or don't, got transitions of up to 12 K."}, "notes": ["The mesh of phonons stands for a supercell 12 Å wide. The electrons' smearing of 0.4 eV, with which the phonons were calculated, can hide a weak charge-density wave. For the sums over the Fermi surface, the phonons and their coupling were interpolated onto a much denser mesh.", "Spin–orbit coupling is left out, which may matter with Th and Pt.", "A transition temperature of zero means that none was found down to 0.1 K."], "caution": "Some of these results are doubtful; see the notes after them.", "values": {"electron_phonon_coupling_lambda": 0.34, "lambda_by_the_element_that_moves": {"Th": 0.14, "Pt": 0.14, "Ga": 0.06}, "three_lowest_branches_share_of_lambda_percent": 36, "most_strongly_coupled_share_of_the_zone_that_gives_half_of_lambda_percent": 40, "superconducting_temperature_K": 0.0, "superconducting_temperature_at_other_mu_star_K": {"0.10": 0.12, "0.16": 0}, "superconducting_temperature_anisotropic_K": 0.0, "sommerfeld_coefficient_with_phonon_enhancement_mJ_per_K2_per_mol_of_formula_units": 3.7, "states_of_both_spins_at_fermi_level_per_eV_per_atom": 0.39, "plasma_energy_eV": 2.9, "root_mean_square_fermi_speed_1e6_m_per_s": 0.41, "coupling_weighted_logarithmic_mean_phonon_energy_meV": 9.3, "coupling_weighted_root_mean_square_phonon_energy_meV": 11, "lambda_times_mean_square_phonon_energy_meV2": 42, "phonon_energy_below_which_half_of_lambda_lies_meV": 9.9, "highest_phonon_energy_meV": 23}, "structure": {"cell": {"a": 7.347, "c": 4.092}, "sites": [["Th", "3f", 0.4146, 0, 0], ["Pt", "1a", 0, 0, 0], ["Pt", "2d", "1/3", "2/3", 0.5], ["Ga", "3g", 0.7609, 0, 0.5]], "relaxed_in": "r²SCAN", "starting_structure": "a calculated one from the Materials Project"}, "ground_state": {"method": "r²SCAN", "program": "dft", "energy_above_hull_meV_per_atom": 0, "magnetic_order": "none"}, "notes_on_the_results": {"notes": ["The density of states is averaged over much less than 0.1 eV, and a mean over that range differs from it.", "With an eighth of the points on the mesh for the Fermi surface, λ comes out 2% lower. The full mesh's density of states is within 3% of the converged one. The phonons' own mesh wasn't refined. At q = (0, 0, 0.5) and q = (0.5, 0, 0.5) in the reciprocal axes of the cell that is given, where a distortion would double the primitive cell, the phonons are merely interpolated, so an instability there could be missed.", "The remaining notes are on the crystal's structure and ground state.", "Learned potentials relaxed some other structures of this formula and put them higher, and DFT didn't calculate them, so one may still be lower."]}, "run_times": {"this_property": ["r²SCAN single point, 2 runs (9 atoms): 12 s (54 k-points) and 35 s (588 k-points) on 4 vCPUs (Intel Xeon).", "r²SCAN relaxation (9 atoms, 225 k-points, 2 steps): 22 s on 4 vCPUs (Intel Xeon).", "r²SCAN DFPT electron–phonon coupling with its ground state, Boltzmann resistivity and Eliashberg equations (9 atoms, 324 k-points, 12-point q-mesh, 6,144-point fine k- and q-mesh): 12 min on 60 vCPUs (AMD EPYC).", "Together these used 12 vCPU-hours."]}}